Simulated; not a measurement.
{"formula": "MgGeAs2", "space_group": "I-42d", "property": "effective masses", "method": {"name": "r²SCAN without spin–orbit coupling or phonons, as the bare bands' conductivity masses, averaged over each edge's carriers at 300 K", "program": "The DFT code and BoltzTraP2 26.3.1", "known_error": "In our tests against HSE06 with spin–orbit coupling, r²SCAN's mean masses were 8% off for the electrons of 12 semiconductors and 13% off for the holes of nine, which were mostly too light."}, "notes": ["A carrier's mass is the harmonic mean over directions.", "The distance to the next band is the least at one k-point, among the states within 0.1 eV of the edge.", "The remaining notes are on the crystal's structure and ground state.", "The gap in r²SCAN is typically 20 to 30% too narrow, by our tests."], "values": {"electron_mass_mₑ": 0.12, "electron_masses_by_direction_mₑ": {"in the ab plane": 0.13, "along c": 0.11}, "electron_density_of_states_mass_mₑ": 0.11, "effective_density_of_conduction_states_at_300_K_per_cm3": 9.5e+17, "conduction_bottom_at": "Γ", "distance_to_the_next_conduction_band_eV": 0.35, "hole_mass_mₑ": 0.37, "hole_masses_by_direction_mₑ": {"in the ab plane": 0.52, "along c": 0.24}, "hole_density_of_states_mass_mₑ": 0.39, "effective_density_of_valence_states_at_300_K_per_cm3": 6e+18, "valence_top_at": "Γ", "distance_to_the_next_valence_band_eV": 0.14}, "structure": {"cell": {"a": 5.963, "c": 11.097}, "sites": [["Mg", "4a", 0, 0, 0], ["Ge", "4b", 0, 0, 0.5], ["As", "8d", 0.2753, 0.25, 0.125]], "relaxed_in": "r²SCAN", "starting_structure": "a calculated one from the Materials Project"}, "ground_state": {"method": "r²SCAN", "program": "dft", "energy_above_hull_meV_per_atom": 8, "magnetic_order": "none"}, "run_times": {"this_property": ["r²SCAN single point with band energies (8 atoms, 75 k-points, bands at 30 k-points): 20 s on 4 vCPUs (Intel Xeon).", "r²SCAN single point with band energies, 5 runs (8 atoms, 75 k-points): from 15 s (bands at 152 k-points) to 27 s (bands at 320 k-points) on 16 vCPUs, summing to 96 s.", "BoltzTraP2, band interpolation and Boltzmann transport (8 atoms, 5 bands, 657 irreducible k-points): 15 s on 4 vCPUs (AMD EPYC).", "Together these used 28 vCPU-minutes."]}}